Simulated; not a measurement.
{"formula": "RbTl2ZrI8", "space_group": "P-1", "property": "orbital make-up of the electronic states", "method": {"name": "r²SCAN+rVV10, with Löwdin's projections of the states", "program": "our DFT code", "known_error": "In our tests on 61 crystals, our DFT code and VASP agreed within 0.05 eV on a centre and 1 point on a share nine times in ten, but another choice of orbitals often changes a share by 10 to 60% of itself, and typically moves a centre by 0.1 eV, or by 0.3 for an early metal's d and 0.7 for a metal's p."}, "notes": ["Our DFT code projects the states on free atoms' orbitals, made orthogonal by Löwdin's method, and our own script averages over energy, so counts and shares are approximate.", "A shell's centre is the mean energy of the middle 80% of its filled states, over all its element's atoms, and its marks are the means around their 10% and 90% points. Its count includes its share of the bonds, so a formally empty shell has one too.", "Energies are from the Fermi level, and states are counted down to −17 eV. A shell may have gaps between its marks, so its centre is a mean and needn't be a level. Weight in a distant band can pull a mark far out, and the centre too.", "Densities of states are of both spins, and are converged to about 5%, except beside narrow peaks and in dips. Those at the Fermi level are averaged over about 0.1 eV, so beside a steep edge they take in its tail.", "The empty d shell of Rb isn't projected on, though those of Ca, Sr and Ba are. So the other atoms' figures take in part of that weight, and can read up to about a fifth higher than they would beside one of those three.", "The rest of the states lies in shells that aren't named, such as most elements' outer s, or in no orbital, as between the atoms. Most metals' empty p shells aren't projected on, so their neighbours' counts and shares take in part of that weight.", "These states are calculated without spin–orbit coupling, which would split I 5p, Rb 4p and Tl 6p."], "caution": "The crystal's structure or ground state is in some doubt; see the notes after the results.", "values": {"filled_shells": {"Rb 4p": {"electrons_per_atom": 6.0, "centre_eV": -11.33, "lower_mark_eV": -11.4, "upper_mark_eV": -11.3}, "Tl 6s": {"electrons_per_atom": 2.0, "centre_eV": -4.89, "lower_mark_eV": -5.9, "upper_mark_eV": -1.6}, "Tl 6p": {"electrons_per_atom": 1.0, "centre_eV": null, "lower_mark_eV": null, "upper_mark_eV": -1.8}, "Zr 4d": {"electrons_per_atom": 2.6, "centre_eV": null, "lower_mark_eV": null, "upper_mark_eV": -2.1}, "I 5p": {"electrons_per_atom": 5.3, "centre_eV": -2.47, "lower_mark_eV": -4.1, "upper_mark_eV": -1.3}}, "states_at_the_fermi_level_per_eV_per_atom": 0.041, "mean_states_per_eV_per_atom_in_ranges_from_the_fermi_level": {"−1.5 to 0 eV": 0.51, "−0.3 to 0 eV": 0.043, "0 to 0.3 eV": 0.043, "0 to 1.5 eV": 0.38}, "shares_at_the_fermi_level_percent": {"I 5p": 93, "Tl 6p": 2, "the rest": 4}, "states_at_the_fermi_level_per_eV_per_atom_of_its_element": {"Tl 6s": 0.001, "Tl 6p": 0.004, "Zr 4d": 0.002, "I 5p": 0.057}}, "structure": {"cell": {"a": 6.546, "b": 7.849, "c": 9.882, "alpha": 90.02, "beta": 70.82, "gamma": 90.81}, "sites": [["Rb", "1a", 0, 0, 0], ["Tl", "2i", 0.3122, 0.5128, 0.3186], ["Zr", "1b", 0, 0, 0.5], ["I", "2i", 0.1889, 0.2559, 0.6288], ["I", "2i", 0.1768, 0.7498, 0.6367], ["I", "2i", 0.2495, 0.5004, -0.0051], ["I", "2i", 0.3702, 0.9943, 0.2414]], "relaxed_in": "r²SCAN+rVV10", "starting_structure": "a calculated one from the Alexandria database"}, "ground_state": {"method": "r²SCAN+rVV10", "program": "our DFT code", "energy_above_hull_meV_per_atom": 30, "magnetic_order": "none"}, "notes_on_the_results": {"notes": ["Part of Tl 6p lies far down, among the s bands, which pull its lower mark down to −13.0 eV, and can pull its centre too, which comes out at −4.87 eV, so neither is given as a value.", "Part of Zr 4d lies far down, among the s bands, which pull its lower mark down to −8.5 eV, and can pull its centre too, which comes out at −3.38 eV, so neither is given as a value.", "Within 1.5 eV of the Fermi level the density of states, per eV and atom and averaged over about 0.1 eV, is highest (1.77) at −1.35 eV. It stays above half of that from −2.18 to −1.07 eV, which reaches beyond those 1.5 eV. Within 1.5 eV of the Fermi level it is lowest (0.041) at the Fermi level.", "The remaining notes are on the crystal's structure and ground state.", "In our runs, under 1% of the halogen-rich crystals that began from a measured structure were metals without moments. So the real crystal may distort, split its valences or take moments, and have a gap, though HSE06 seldom opened one in such a metal's own structure."]}, "run_times": {"this_property": ["Our DFT code, r²SCAN+rVV10 single point with density of states (12 atoms, 120 k-points, 693-point k-mesh for the density of states): 2.4 min on 16 vCPUs (Intel Xeon)."]}}